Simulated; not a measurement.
{"material": "amorphous SiO₂/largely crystalline HfO₂ with an oxide layer of 75% Sr and 25% Te", "family": "dipole layers between amorphous silica and largely crystalline hafnia", "design": {"dopant": "Te", "codopant": "Sr", "share": 75}, "added_cations_1e14_per_cm2": {"Sr": 5.44, "Te": 1.81}, "method": "Learned potentials made this structure. NEP89 quenched the two films, and PET-MAD relaxed them, and then, with every mass set to 25 u, melted the middle of the stack at 5000 K, held it at 3200 K for 4.5 ps, cooled it to 1400 K in 9 ps and then to 100 K, and relaxed it. r²SCAN at 500 eV (PAW, Γ point, dipole correction) then relaxed it for up to 12 steps, towards 0.12 eV/Å. Atoms tagged 0 stayed where the potentials put them, and those tagged 2 moved as one body. The undoped stacks' and crystalline oxides' values were calculated beforehand in the DFT code, with the same PAW files. A threshold shift is the vacuum step of a blank, which is the same stack with a layer of HfO₂, less this stack's.", "check_against_measurements": "This method missed its check: for six elements, differences between mean shifts were 0.32 V off, where 0.25 was allowed and predicting no change gives 0.44. That supports a large change's direction, and not its size. The other quantities are unchecked. Measured with Sr alone, in other stacks: the most negative of five caps of unknown dose (Kirsch et al., Applied Physics Letters, 2008), whose shifts were 0.25 to 0.6 V in size (Sivasubramani et al., VLSI Symposium 2007). No measured shift was compared for Te.", "limits": "There is no silicon channel, gate metal or fixed charge, and the layer was put at the interface by hand. The potentials have no explicit long-range electrostatics. PET-MAD's energies favour large dipoles more than r²SCAN's do, so it probably exaggerates differences between layers. The slab's free faces can set its gap. The melt's height is fixed by an assumed volume for each oxide, which the added thickness mostly repeats.", "note": "This is one small glass. Its step scatters from glass to glass by 0.6 to 1.2 V, depending on the layer, so only the mean of many is a prediction. A state's shares are as the DFT code divides it among the atoms, and another division would give other shares.", "zero_of_the_shifts": "The blank only adds HfO₂ to HfO₂, which should shift nothing, yet its vacuum step lies 0.26 ± 0.05 V from that of the stack with no layer, for an unknown cause. So the zero of these shifts is unsure by about that much, and those from the blank were mostly more negative than the measured ones.", "threshold_shift_of_all_cells_V": {"mean": -1.175, "standard_error": 0.09, "cells": 128, "mean_from_the_stack_with_no_layer": -0.911}, "r2SCAN": {"vacuum_step_hafnia_less_silica_eV": 0.718, "slab_gap_eV": 2.913, "highest_filled_state_shares": {"Si": 0.0, "O": 0.95, "Hf": 0.04, "Sr": 0.0, "Te": 0.0}, "lowest_empty_state_shares": {"Si": 0.05, "O": 0.5, "Hf": 0.04, "Sr": 0.01, "Te": 0.39}, "threshold_shift_V": -1.966, "largest_force_left_eV_per_angstrom": 0.109, "dopants": {"Sr": {"effective_coordination_number": 5.55, "oxygen_bond_angstrom": 2.552, "share_of_its_oxygens_on_Si": 0.29, "share_of_its_oxygens_on_Hf": 0.77}, "Te": {"effective_coordination_number": 3.66, "oxygen_bond_angstrom": 1.966, "share_of_its_oxygens_on_Si": 0.62, "share_of_its_oxygens_on_Hf": 0.38}}, "Si_O_Si_bridges": 41, "oxygens_on_one_Si": 14, "O_O_bonds": 0}, "structure_from_the_learned_potentials": {"cell_angstrom": [10.5, 10.5, 29.0], "elements": "Si O O O O O O Si O Si O O Si O Si Si O O O O O O O Si O Si Si Si O Si O O Si O Si O O O Si Si O O O O O O Si Si O O O O O O Si Si O O O O O Si Si O O O O Si O Si O Si Hf O O Hf O O Hf Hf Hf O O Hf O O Hf O O O O O O Hf Hf O O Hf O O O O O O O O Hf O O Hf O O Hf Hf O O Hf O O O O O O Hf O Hf O O O Hf O O O Hf Hf Hf Hf O O O O O Hf Hf Sr Sr O Sr Sr O O Sr Te Sr O Te O O O O O O", "tags": "111010101010111010011001010101100011111010010110000111001101001101000001211112221112221121212212111211121112221221221211222121111212212121212222111111111111111111", "positions_angstrom": [[7.65, 7.49, 13.23], [9.615, 2.733, 11.411], [5.127, 9.158, 15.936], [4.388, 4.452, 5.974], [2.826, 10.188, 11.029], [7.135, 4.186, 5.907], [4.205, 1.702, 12.043], [8.097, 5.47, 6.282], [9.878, 10.398, 15.223], [2.338, 1.19, 5.718], [5.646, 4.234, 11.575], [5.652, 2.505, 7.351], [5.837, 7.62, 9.508], [7.256, 6.844, 9.51], [0.262, 3.642, 15.78], [0.326, 8.301, 8.343], [8.607, 8.07, 11.985], [5.387, 7.601, 7.951], [7.51, 8.94, 6.885], [6.728, 6.396, 12.432], [3.373, 4.032, 16.482], [2.685, 3.723, 7.686], [7.8, 0.941, 7.475], [0.609, 3.067, 10.824], [9.202, 10.196, 5.329], [5.379, 5.826, 11.773], [0.176, 9.542, 5.661], [2.926, 7.103, 13.122], [9.549, 5.746, 5.581], [3.002, 1.286, 11.055], [7.956, 4.502, 10.265], [5.148, 8.707, 5.69], [6.307, 1.23, 8.123], [0.181, 9.492, 7.275], [1.77, 8.98, 10.86], [6.476, 0.433, 12.218], [9.602, 8.238, 9.427], [4.914, 6.691, 10.461], [7.36, 5.32, 8.98], [5.132, 10.328, 5.946], [9.171, 3.385, 15.966], [1.743, 5.409, 5.746], [5.978, 4.854, 8.188], [1.04, 2.193, 16.026], [0.517, 6.892, 7.553], [3.326, 1.851, 9.567], [5.271, 8.02, 14.752], [0.481, 6.482, 5.979], [0.49, 7.967, 5.193], [2.345, 2.781, 5.26], [3.814, 0.568, 5.4], [8.361, 10.259, 10.605], [1.628, 8.571, 9.304], [0.499, 3.772, 14.176], [2.765, 4.144, 6.116], [6.256, 7.944, 6.621], [8.667, 6.899, 14.282], [6.342, 1.178, 9.723], [8.501, 5.274, 7.858], [5.996, 9.089, 10.201], [6.557, 0.323, 5.283], [7.849, 10.387, 6.214], [6.748, 10.429, 10.712], [0.28, 9.473, 11.408], [1.267, 0.123, 5.089], [0.882, 2.626, 9.272], [5.297, 0.058, 7.572], [2.272, 2.344, 8.431], [1.971, 1.234, 7.302], [5.749, 4.013, 6.797], [7.004, 6.656, 6.002], [9.312, 8.97, 10.847], [9.98, 2.185, 23.476], [7.822, 0.573, 20.193], [0.791, 4.781, 16.791], [7.702, 5.679, 19.364], [1.957, 0.42, 20.29], [3.582, 3.934, 23.903], [2.14, 7.433, 22.381], [4.731, 5.682, 23.469], [4.864, 5.532, 16.866], [6.537, 8.548, 13.821], [8.181, 9.339, 17.384], [9.978, 5.684, 23.485], [5.98, 5.683, 21.884], [6.022, 0.432, 23.85], [0.945, 2.178, 19.805], [9.904, 3.328, 19.4], [8.83, 7.436, 23.912], [4.046, 5.94, 12.695], [8.834, 0.441, 23.911], [3.425, 7.045, 16.763], [8.831, 3.933, 23.906], [4.729, 9.18, 23.475], [1.311, 9.02, 19.684], [0.73, 9.178, 21.9], [3.386, 9.25, 18.846], [3.288, 1.997, 16.453], [10.19, 0.983, 18.511], [0.773, 3.936, 23.849], [7.34, 7.484, 20.264], [4.073, 2.093, 14.527], [6.506, 1.068, 14.79], [3.258, 9.181, 22.087], [2.148, 7.413, 20.302], [3.841, 8.197, 13.93], [7.346, 2.862, 15.496], [8.509, 2.186, 22.087], [0.774, 0.434, 23.849], [7.395, 7.435, 22.378], [2.377, 2.39, 18.295], [3.582, 7.432, 23.902], [9.981, 9.184, 23.486], [8.048, 9.186, 19.415], [8.508, 9.187, 22.1], [3.254, 5.683, 22.086], [0.428, 0.295, 16.732], [0.737, 2.183, 21.894], [7.361, 3.739, 19.99], [1.114, 8.958, 17.476], [0.728, 5.687, 21.898], [3.261, 2.182, 22.093], [6.023, 3.939, 23.85], [8.354, 2.2, 19.11], [3.583, 0.431, 23.906], [2.218, 4.48, 18.268], [7.493, 1.726, 17.293], [4.785, 1.108, 17.336], [9.116, 6.039, 18.252], [7.396, 0.436, 22.383], [3.866, 5.318, 18.7], [8.507, 5.686, 22.096], [6.022, 7.429, 23.845], [6.482, 10.397, 16.988], [7.393, 3.936, 22.378], [3.157, 8.933, 16.981], [4.729, 2.183, 23.482], [6.059, 9.697, 18.747], [5.983, 2.189, 21.899], [9.904, 8.667, 19.512], [0.772, 7.435, 23.859], [5.983, 9.179, 21.892], [2.144, 3.932, 22.377], [2.145, 0.432, 22.379], [10.262, 1.369, 13.447], [4.511, 0.781, 19.784], [6.096, 4.04, 16.177], [9.683, 7.423, 16.524], [2.78, 3.938, 13.33], [7.788, 3.485, 13.387], [1.936, 3.905, 20.217], [4.632, 7.273, 19.916], [4.992, 0.646, 13.607], [10.203, 5.601, 12.842], [2.431, 0.142, 16.049], [7.387, 3.164, 11.559], [6.23, 6.164, 18.175], [1.607, 1.925, 11.673], [5.564, 6.548, 15.218], [2.315, 7.788, 11.772], [1.19, 4.456, 11.302], [1.78, 6.324, 13.858]]}, "structure_after_r2SCAN": {"cell_angstrom": [10.5, 10.5, 29.0], "elements": "Si O O O O O O Si O Si O O Si O Si Si O O O O O O O Si O Si Si Si O Si O O Si O Si O O O Si Si O O O O O O Si Si O O O O O O Si Si O O O O O Si Si O O O O Si O Si O Si Hf O O Hf O O Hf Hf Hf O O Hf O O Hf O O O O O O Hf Hf O O Hf O O O O O O O O Hf O O Hf O O Hf Hf O O Hf O O O O O O Hf O Hf O O O Hf O O O Hf Hf Hf Hf O O O O O Hf Hf Sr Sr O Sr Sr O O Sr Te Sr O Te O O O O O O", "tags": "111010101010111010011001010101100011111010010110000111001101001101000001211112221112221121212212111211121112221221221211222121111212212121212222111111111111111111", "positions_angstrom": [[7.584, 7.392, 13.21], [9.584, 2.694, 11.333], [4.86, 9.009, 15.82], [4.388, 4.452, 5.974], [2.792, 10.166, 11.06], [7.135, 4.186, 5.907], [4.223, 1.67, 11.976], [8.097, 5.47, 6.282], [9.551, 10.342, 15.075], [2.338, 1.19, 5.718], [5.65, 4.129, 11.477], [5.652, 2.505, 7.351], [5.825, 7.575, 9.509], [7.266, 6.844, 9.487], [0.028, 3.5, 15.69], [0.326, 8.301, 8.343], [8.565, 7.984, 11.964], [5.387, 7.601, 7.951], [7.51, 8.94, 6.885], [6.658, 6.321, 12.384], [3.077, 3.798, 16.322], [2.685, 3.723, 7.686], [7.8, 0.941, 7.475], [0.59, 3.043, 10.793], [9.202, 10.196, 5.329], [5.336, 5.704, 11.712], [0.176, 9.542, 5.661], [2.88, 6.971, 12.967], [9.549, 5.746, 5.581], [2.98, 1.27, 11.038], [7.952, 4.505, 10.276], [5.148, 8.707, 5.69], [6.307, 1.23, 8.123], [0.181, 9.492, 7.275], [1.75, 8.955, 10.839], [6.404, 0.357, 12.198], [9.6, 8.209, 9.413], [4.908, 6.595, 10.403], [7.367, 5.309, 8.991], [5.132, 10.328, 5.946], [8.946, 3.217, 15.819], [1.743, 5.409, 5.746], [5.978, 4.854, 8.188], [0.768, 2.019, 15.873], [0.517, 6.892, 7.553], [3.318, 1.821, 9.547], [5.156, 7.874, 14.672], [0.481, 6.482, 5.979], [0.49, 7.967, 5.193], [2.345, 2.781, 5.26], [3.814, 0.568, 5.4], [8.328, 10.189, 10.606], [1.629, 8.624, 9.26], [0.333, 3.743, 14.114], [2.765, 4.144, 6.116], [6.256, 7.944, 6.621], [8.594, 6.751, 14.233], [6.332, 1.118, 9.708], [8.501, 5.274, 7.858], [5.947, 9.037, 10.2], [6.557, 0.323, 5.283], [7.849, 10.387, 6.214], [6.713, 10.368, 10.71], [0.256, 9.401, 11.403], [1.267, 0.123, 5.089], [0.872, 2.61, 9.236], [5.297, 0.058, 7.572], [2.272, 2.344, 8.431], [1.971, 1.234, 7.302], [5.749, 4.013, 6.797], [7.004, 6.656, 6.002], [9.283, 8.906, 10.852], [9.576, 1.838, 23.323], [7.533, 0.238, 20.064], [0.517, 4.619, 16.742], [7.334, 5.333, 19.298], [1.578, 0.086, 20.133], [3.178, 3.586, 23.75], [1.735, 7.085, 22.228], [4.326, 5.335, 23.316], [4.581, 5.313, 16.712], [6.479, 8.432, 13.834], [7.837, 9.063, 17.249], [9.574, 5.337, 23.332], [5.576, 5.336, 21.731], [5.618, 0.085, 23.698], [0.62, 1.864, 19.665], [9.552, 3.01, 19.402], [8.426, 7.088, 23.759], [3.96, 5.766, 12.567], [8.429, 0.094, 23.758], [3.182, 6.834, 16.518], [8.427, 3.586, 23.754], [4.324, 8.832, 23.322], [0.947, 8.692, 19.517], [0.325, 8.83, 21.747], [3.045, 8.954, 18.695], [3.018, 1.748, 16.35], [9.881, 0.721, 18.343], [0.369, 3.588, 23.696], [6.989, 7.174, 20.113], [3.784, 1.822, 14.421], [6.243, 0.908, 14.717], [2.853, 8.834, 21.934], [1.761, 7.079, 20.115], [3.824, 8.062, 13.712], [7.123, 2.659, 15.424], [8.105, 1.838, 21.934], [0.369, 0.087, 23.696], [6.991, 7.087, 22.225], [2.083, 2.094, 18.165], [3.177, 7.085, 23.749], [9.576, 8.836, 23.334], [7.704, 8.868, 19.289], [8.104, 8.839, 21.947], [2.85, 5.336, 21.933], [0.141, 0.091, 16.574], [0.332, 1.836, 21.741], [6.944, 3.396, 19.884], [0.804, 8.715, 17.279], [0.324, 5.34, 21.745], [2.856, 1.834, 21.94], [5.618, 3.592, 23.697], [8.015, 1.911, 19.055], [3.178, 0.083, 23.753], [1.936, 4.205, 18.177], [7.217, 1.534, 17.194], [4.512, 0.91, 17.261], [8.703, 5.524, 18.109], [6.992, 0.088, 22.23], [3.539, 5.11, 18.537], [8.103, 5.338, 21.944], [5.617, 7.082, 23.692], [6.204, 10.193, 16.898], [6.989, 3.588, 22.225], [2.843, 8.694, 16.822], [4.324, 1.835, 23.329], [5.739, 9.446, 18.63], [5.578, 1.842, 21.746], [9.554, 8.265, 19.228], [0.368, 7.088, 23.706], [5.578, 8.831, 21.74], [1.74, 3.585, 22.224], [1.741, 0.084, 22.226], [10.109, 1.382, 13.415], [4.143, 0.531, 19.676], [5.782, 3.839, 15.91], [9.388, 7.103, 16.598], [2.668, 3.878, 13.477], [7.7, 3.272, 13.302], [1.617, 3.584, 20.078], [4.29, 7.034, 19.804], [4.818, 0.486, 13.494], [10.155, 5.587, 12.748], [2.148, -0.077, 15.893], [7.366, 3.072, 11.474], [5.892, 5.858, 18.08], [1.586, 1.91, 11.637], [5.418, 6.402, 15.153], [2.283, 7.677, 11.624], [1.153, 4.437, 11.261], [1.731, 6.25, 13.752]]}, "run_times": ["melt and quench of 2 cells with the learned potential PET-MAD, 64 runs (162 atoms): 2,706 to 5,179 s each on 4 vCPUs (AMD EPYC, Intel Xeon).", "r²SCAN relaxation, 128 runs (162 atoms): 121 to 1,333 s each on 16 vCPUs (AMD EPYC, Intel Xeon).", "HSE06 single point, 4 runs (162 atoms): 609 to 1,243 s each on 16 vCPUs (AMD EPYC, Intel Xeon)."]}